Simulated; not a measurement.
{"material": "amorphous SiO₂/largely crystalline HfO₂ with an oxide layer of 75% Zr and 25% Sn", "family": "dipole layers between amorphous silica and largely crystalline hafnia", "design": {"dopant": "Zr", "codopant": "Sn", "share": 25}, "added_cations_1e14_per_cm2": {"Sn": 1.81, "Zr": 5.44}, "method": "Learned potentials made this structure. NEP89 quenched the two films, and PET-MAD relaxed them, and then, with every mass set to 25 u, melted the middle of the stack at 5000 K, held it at 3200 K for 4.5 ps, cooled it to 1400 K in 9 ps and then to 100 K, and relaxed it. r²SCAN at 500 eV (PAW, Γ point, dipole correction) then relaxed it for up to 12 steps, towards 0.12 eV/Å. Atoms tagged 0 stayed where the potentials put them, and those tagged 2 moved as one body. The undoped stacks' and crystalline oxides' values were calculated beforehand in the DFT code, with the same PAW files. A threshold shift is the vacuum step of a blank, which is the same stack with a layer of HfO₂, less this stack's.", "check_against_measurements": "This method missed its check: for six elements, differences between mean shifts were 0.32 V off, where 0.25 was allowed and predicting no change gives 0.44. That supports a large change's direction, and not its size. The other quantities are unchecked. No measured shift was compared for Sn. No measured shift was compared for Zr.", "limits": "There is no silicon channel, gate metal or fixed charge, and the layer was put at the interface by hand. The potentials have no explicit long-range electrostatics. PET-MAD's energies favour large dipoles more than r²SCAN's do, so it probably exaggerates differences between layers. The slab's free faces can set its gap. The melt's height is fixed by an assumed volume for each oxide, which the added thickness mostly repeats.", "note": "This is one small glass. Its step scatters from glass to glass by 0.6 to 1.2 V, depending on the layer, so only the mean of many is a prediction. A state's shares are as the DFT code divides it among the atoms, and another division would give other shares.", "zero_of_the_shifts": "The blank only adds HfO₂ to HfO₂, which should shift nothing, yet its vacuum step lies 0.26 ± 0.05 V from that of the stack with no layer, for an unknown cause. So the zero of these shifts is unsure by about that much, and those from the blank were mostly more negative than the measured ones. This layer's mean shift is negative from the blank and positive from the stack with no layer, so the calculation doesn't show which way it moves a threshold.", "threshold_shift_of_all_cells_V": {"mean": -0.15, "standard_error": 0.069, "cells": 124, "mean_from_the_stack_with_no_layer": 0.107}, "r2SCAN": {"vacuum_step_hafnia_less_silica_eV": -1.33, "slab_gap_eV": 3.489, "highest_filled_state_shares": {"O": 0.96, "Si": 0.02, "Hf": 0.02, "Sn": 0.0, "Zr": 0.0}, "lowest_empty_state_shares": {"O": 0.54, "Si": 0.01, "Hf": 0.04, "Sn": 0.33, "Zr": 0.08}, "threshold_shift_V": -0.059, "largest_force_left_eV_per_angstrom": 0.11, "dopants": {"Sn": {"effective_coordination_number": 4.0, "oxygen_bond_angstrom": 1.99, "share_of_its_oxygens_on_Si": 0.38, "share_of_its_oxygens_on_Hf": 0.38}, "Zr": {"effective_coordination_number": 6.13, "oxygen_bond_angstrom": 2.128, "share_of_its_oxygens_on_Si": 0.1, "share_of_its_oxygens_on_Hf": 0.83}}, "Si_O_Si_bridges": 44, "oxygens_on_one_Si": 8, "O_O_bonds": 0}, "structure_from_the_learned_potentials": {"cell_angstrom": [10.5, 10.5, 29.0], "elements": "O O O Si O O Si Si O O O O O O Si O O Si Si O O O Si O O Si Si Si Si O O O Si Si O O O O O O O O O Si O Si O O O O O O Si Si Si O Si O Si O Si O O Si O Si Si O O O O O O O Hf O O O Hf O O O Hf O O O O Hf Hf Hf O Hf Hf Hf O Hf Hf O Hf O Hf Hf O O O Hf Hf O O O O O Hf O O O Hf O O O Hf Hf O Hf O Hf Hf O O O O O O O O O Hf O O O O O O O O O O O O Sn O Zr O O Zr O Zr O Zr O Zr O O O Zr Sn O O", "tags": "001010111011001110000110000011110101011110001100110011000111111100001100212122211211121222112121112111212212211112122212222121111112221122221212111111111111111111111111", "positions_angstrom": [[1.993, 1.491, 8.804], [4.124, 2.274, 7.407], [2.319, 0.624, 13.065], [9.264, 4.665, 5.882], [8.555, 8.706, 9.938], [5.684, 2.677, 5.375], [5.287, 0.108, 9.253], [3.736, 4.125, 11.079], [6.471, 2.048, 11.551], [8.797, 4.752, 7.437], [7.19, 8.366, 12.326], [0.77, 5.796, 9.755], [2.145, 7.383, 7.867], [10.11, 0.345, 8.559], [6.394, 5.468, 10.404], [0.39, 9.487, 12.339], [3.48, 3.566, 9.603], [0.971, 0.713, 7.796], [4.201, 2.12, 5.801], [4.209, 0.537, 5.439], [8.827, 8.846, 5.892], [1.051, 9.871, 14.941], [8.772, 10.135, 9.161], [0.707, 1.694, 6.513], [6.186, 9.282, 5.872], [2.077, 8.446, 6.634], [9.853, 7.606, 6.202], [4.667, 9.713, 6.26], [4.908, 1.525, 11.621], [6.666, 7.901, 15.188], [8.43, 0.598, 10.425], [6.665, 4.766, 8.966], [0.854, 7.152, 8.831], [7.414, 1.817, 10.248], [7.365, 2.613, 7.506], [4.89, 5.213, 10.91], [4.688, 10.034, 7.848], [2.905, 8.907, 11.809], [1.047, 6.963, 12.106], [0.989, 8.372, 9.94], [4.843, 0.292, 12.654], [10.065, 7.369, 7.828], [2.804, 2.816, 5.228], [7.881, 3.848, 8.424], [4.236, 0.862, 10.265], [0.826, 0.076, 13.488], [1.689, 9.894, 7.239], [1.978, 3.761, 7.505], [10.429, 4.533, 12.096], [6.594, 7.026, 10.141], [3.549, 8.567, 5.959], [7.71, 10.076, 7.895], [3.471, 9.972, 12.932], [1.003, 5.519, 11.378], [2.926, 2.761, 8.374], [8.186, 3.61, 5.209], [1.425, 3.113, 6.12], [5.993, 9.469, 10.169], [7.662, 8.262, 13.88], [9.591, 4.938, 16.499], [7.114, 8.427, 10.69], [6.335, 1.331, 9.139], [9.374, 2.974, 18.155], [1.345, 8.456, 11.533], [9.304, 6.249, 5.466], [7.235, 2.443, 5.884], [7.643, 9.903, 6.285], [7.726, 0.898, 5.593], [8.36, 3.06, 9.762], [2.425, 4.816, 11.65], [0.268, 4.088, 5.549], [0.856, 7.983, 5.651], [8.142, 4.865, 23.738], [8.338, 9.64, 14.333], [1.598, 3.112, 23.362], [9.09, 1.384, 20.233], [8.139, 1.366, 23.734], [0.126, 10.114, 21.977], [9.512, 8.363, 22.263], [3.88, 1.346, 20.194], [1.481, 9.764, 17.735], [0.124, 3.115, 21.975], [7.747, 6.657, 19.742], [9.274, 4.777, 20.102], [4.196, 6.601, 18.551], [2.849, 10.12, 21.779], [4.062, 8.572, 20.042], [1.598, 10.113, 23.364], [1.598, 6.612, 23.358], [6.849, 6.613, 23.366], [6.692, 1.356, 19.415], [2.729, 3.039, 19.666], [4.264, 8.365, 22.26], [7.946, 10.231, 19.63], [2.892, 8.365, 23.73], [2.728, 10.174, 19.622], [8.313, 3.228, 16.272], [9.263, 8.44, 20.072], [6.845, 3.112, 23.363], [4.111, 10.244, 17.948], [7.932, 3.04, 19.663], [2.55, 6.629, 19.685], [0.449, 1.364, 23.79], [6.771, 3.355, 17.784], [2.892, 4.862, 23.729], [9.512, 1.363, 22.263], [0.448, 1.387, 17.696], [5.701, 8.367, 23.791], [5.374, 3.112, 21.972], [9.633, 1.491, 16.083], [1.443, 1.347, 19.491], [6.73, 8.404, 19.75], [2.809, 9.979, 16.037], [2.851, 6.615, 21.774], [4.164, 8.105, 16.487], [5.377, 6.615, 21.976], [4.26, 1.362, 22.263], [0.451, 4.866, 23.788], [6.727, 4.912, 19.791], [8.1, 10.114, 21.779], [6.847, 10.113, 23.363], [9.51, 4.864, 22.263], [8.142, 8.363, 23.736], [5.227, 4.833, 18.37], [0.451, 8.361, 23.789], [5.217, 8.424, 18.306], [8.426, 10.319, 16.208], [1.991, 1.336, 16.416], [4.307, 4.96, 16.358], [1.516, 8.419, 19.894], [7.159, 4.938, 15.638], [8.099, 6.613, 21.78], [0.127, 6.613, 21.969], [5.7, 4.863, 23.787], [9.151, 6.578, 18.328], [7.128, 1.468, 16.093], [4.263, 4.863, 22.259], [5.698, 1.363, 23.789], [2.845, 3.109, 21.776], [2.891, 1.365, 23.738], [4.059, 4.678, 20.1], [8.096, 3.117, 21.779], [1.538, 4.824, 19.888], [5.378, 10.114, 21.97], [3.671, 9.274, 14.356], [5.568, 5.83, 13.722], [7.384, 4.984, 11.579], [4.38, 1.658, 15.893], [6.796, 9.927, 17.631], [0.158, 3.26, 13.611], [1.5, 3.376, 17.766], [5.652, 1.385, 17.486], [1.175, 6.628, 18.095], [8.768, 3.571, 14.208], [0.01, 8.362, 18.395], [10.365, 1.362, 13.329], [8.296, 6.574, 16.387], [6.568, 6.666, 17.686], [3.018, 3.131, 16.164], [4.141, 3.026, 18.117], [7.453, 5.12, 13.542], [9.439, 10.366, 18.164], [8.513, 6.814, 14.036], [1.737, 3.626, 14.699], [0.048, 4.868, 18.433], [5.035, 6.627, 15.441], [4.097, 2.864, 12.04], [9.261, 8.38, 16.572]]}, "structure_after_r2SCAN": {"cell_angstrom": [10.5, 10.5, 29.0], "elements": "O O O Si O O Si Si O O O O O O Si O O Si Si O O O Si O O Si Si Si Si O O O Si Si O O O O O O O O O Si O Si O O O O O O Si Si Si O Si O Si O Si O O Si O Si Si O O O O O O O Hf O O O Hf O O O Hf O O O O Hf Hf Hf O Hf Hf Hf O Hf Hf O Hf O Hf Hf O O O Hf Hf O O O O O Hf O O O Hf O O O Hf Hf O Hf O Hf Hf O O O O O O O O O Hf O O O O O O O O O O O O Sn O Zr O O Zr O Zr O Zr O Zr O O O Zr Sn O O", "tags": "001010111011001110000110000011110101011110001100110011000111111100001100212122211211121222112121112111212212211112122212222121111112221122221212111111111111111111111111", "positions_angstrom": [[1.993, 1.491, 8.804], [4.124, 2.274, 7.407], [2.088, 0.803, 12.884], [9.264, 4.665, 5.882], [8.518, 8.734, 9.947], [5.684, 2.677, 5.375], [5.252, 0.161, 9.239], [3.676, 4.229, 11.042], [6.463, 2.039, 11.554], [8.797, 4.752, 7.437], [6.999, 8.31, 12.218], [0.764, 5.813, 9.749], [2.145, 7.383, 7.867], [10.11, 0.345, 8.559], [6.282, 5.54, 10.257], [0.232, 9.572, 12.21], [3.431, 3.586, 9.606], [0.971, 0.713, 7.796], [4.201, 2.12, 5.801], [4.209, 0.537, 5.439], [8.827, 8.846, 5.892], [0.753, 10.131, 14.788], [8.767, 10.151, 9.159], [0.707, 1.694, 6.513], [6.186, 9.282, 5.872], [2.077, 8.446, 6.634], [9.853, 7.606, 6.202], [4.667, 9.713, 6.26], [4.874, 1.62, 11.601], [6.325, 8.043, 15.061], [8.428, 0.624, 10.414], [6.606, 4.736, 8.894], [0.854, 7.152, 8.831], [7.4, 1.83, 10.248], [7.365, 2.613, 7.506], [4.758, 5.373, 10.751], [4.688, 10.034, 7.848], [2.778, 9.033, 11.789], [0.992, 7.034, 12.091], [0.94, 8.401, 9.901], [4.673, 0.436, 12.665], [10.065, 7.369, 7.828], [2.804, 2.816, 5.228], [7.881, 3.848, 8.424], [4.216, 0.952, 10.239], [0.588, 0.243, 13.302], [1.689, 9.894, 7.239], [1.978, 3.761, 7.505], [10.286, 4.641, 12.008], [6.55, 7.075, 9.92], [3.549, 8.567, 5.959], [7.71, 10.076, 7.895], [3.264, 10.163, 12.881], [0.941, 5.578, 11.377], [2.926, 2.761, 8.374], [8.186, 3.61, 5.209], [1.425, 3.113, 6.12], [5.926, 9.516, 10.155], [7.375, 8.371, 13.79], [9.143, 5.091, 16.404], [7.034, 8.437, 10.59], [6.33, 1.355, 9.128], [8.906, 3.141, 18.045], [1.244, 8.528, 11.494], [9.304, 6.249, 5.466], [7.235, 2.443, 5.884], [7.643, 9.903, 6.285], [7.726, 0.898, 5.593], [8.336, 3.091, 9.782], [2.35, 4.85, 11.669], [0.268, 4.088, 5.549], [0.856, 7.983, 5.651], [7.605, 5.044, 23.617], [7.973, 9.795, 14.196], [1.06, 3.291, 23.241], [8.581, 1.552, 20.102], [7.602, 1.544, 23.613], [-0.411, 10.292, 21.856], [8.975, 8.541, 22.142], [3.37, 1.525, 20.07], [1.039, 9.975, 17.64], [-0.413, 3.293, 21.854], [7.266, 6.814, 19.608], [8.759, 4.952, 19.978], [3.73, 6.752, 18.447], [2.312, 10.299, 21.658], [3.526, 8.711, 19.924], [1.061, 10.292, 23.243], [1.061, 6.79, 23.237], [6.312, 6.792, 23.245], [6.189, 1.521, 19.3], [2.238, 3.221, 19.549], [3.727, 8.544, 22.14], [7.454, 10.383, 19.506], [2.355, 8.544, 23.609], [2.227, 10.353, 19.505], [7.852, 3.39, 16.164], [8.758, 8.642, 19.939], [6.308, 3.291, 23.242], [3.663, 10.39, 17.879], [7.439, 3.214, 19.544], [2.069, 6.825, 19.566], [-0.088, 1.543, 23.669], [6.308, 3.518, 17.672], [2.356, 5.041, 23.608], [8.975, 1.542, 22.142], [-0.08, 1.579, 17.621], [5.164, 8.546, 23.67], [4.837, 3.291, 21.852], [9.151, 1.659, 15.942], [0.942, 1.54, 19.385], [6.231, 8.557, 19.642], [2.464, 10.331, 15.945], [2.314, 6.794, 21.654], [3.856, 8.213, 16.36], [4.84, 6.794, 21.855], [3.722, 1.541, 22.142], [-0.086, 5.045, 23.667], [6.227, 5.079, 19.689], [7.563, 10.292, 21.658], [6.31, 10.292, 23.242], [8.973, 5.042, 22.142], [7.606, 8.542, 23.615], [4.752, 4.984, 18.26], [-0.086, 8.539, 23.668], [4.738, 8.567, 18.195], [7.946, 10.49, 16.072], [1.428, 1.578, 16.329], [3.904, 5.088, 16.231], [0.997, 8.604, 19.798], [6.733, 5.098, 15.518], [7.562, 6.792, 21.659], [-0.41, 6.791, 21.848], [5.163, 5.042, 23.666], [8.72, 6.768, 18.23], [6.632, 1.64, 15.972], [3.726, 5.042, 22.138], [5.161, 1.541, 23.668], [2.308, 3.288, 21.655], [2.354, 1.544, 23.618], [3.555, 4.838, 19.972], [7.559, 3.296, 21.658], [1.034, 5.025, 19.805], [4.842, 10.293, 21.849], [3.365, 9.533, 14.34], [5.22, 6.008, 13.573], [7.213, 5.082, 11.491], [3.791, 1.62, 15.828], [6.335, 10.093, 17.523], [-0.245, 3.375, 13.509], [1.054, 3.603, 17.678], [5.196, 1.529, 17.401], [0.725, 6.822, 17.976], [8.381, 3.725, 14.097], [-0.438, 8.561, 18.281], [10.09, 1.499, 13.079], [7.896, 6.739, 16.288], [6.142, 6.803, 17.586], [2.53, 3.283, 16.086], [3.687, 3.161, 17.993], [7.098, 5.298, 13.431], [8.953, 10.55, 18.028], [8.227, 6.936, 14.023], [1.299, 3.792, 14.617], [-0.414, 5.064, 18.342], [4.698, 6.737, 15.328], [4.158, 3.018, 12.01], [8.817, 8.564, 16.459]]}, "run_times": ["melt and quench of 2 cells with the learned potential PET-MAD, 64 runs (168 atoms): 4,384 to 7,392 s each on 4 vCPUs (AMD EPYC).", "r²SCAN relaxation, 128 runs (168 atoms): 112 to 1,447 s each on 16 vCPUs (AMD EPYC, Intel Xeon).", "HSE06 single point, 4 runs (168 atoms): 461 to 690 s each on 16 vCPUs (AMD EPYC, Intel Xeon)."]}